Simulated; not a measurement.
{"property": "capture of carriers at a defect's level", "host": "α-Al₂O₃", "formula": "Al2O3", "space_group": "R-3c", "defect": "Mg on a site of Al next to an interstitial H", "symbol": "Mg_Al–H_i", "level": "(+2/+1)", "series": ["Capture at the levels of Mg_Al–H_i in α-Al₂O₃", "Capture at the (+2/+1) level of Mg_Al in α-Al₂O₃, alone and with a neighbouring defect", "Capture at the (+2/+1) level of H_i in α-Al₂O₃, alone and with a neighbouring defect"], "method": "Every value is calculated by DFT, and not measured, in our plane-wave PAW DFT code. Each is under its method's name: the screened hybrid HSE06; DD-r²SCAN, which is r²SCAN with a share of 1/ε∞ = 0.322 of unscreened exact exchange; the middle-range hybrid HISS; or plain r²SCAN, whose gap is too narrow. The cell has 190 sites, on r²SCAN's lattice, with one mean-value k-point and smooth cutoffs centred on 510 eV (HSE06 and HISS) and 540 eV (DD-r²SCAN and r²SCAN). Each charge's start came from a search of many sites, shapes and spins in r²SCAN and HSE06, on an earlier build. HSE06 relaxed those starts. To find two states that a downhill path joins, one charge's structure is then given the other charge and relaxed. Each method relaxed both states at those spins, and followed each along the line through the minima, with closed shells kept unpolarised. Lower electronic states were searched for at both minima's structures, and not at the other points. The points take a looser SCF tolerance than the default, which moved a test's energy by under 0.2 meV. Where the carrier leaves its orbital on the defect, the difference of the two curves is extended as a straight line. Levels have Kumagai and Oba's correction (Phys. Rev. B 89, 195205), and count from that method's own band edges. The ions beyond the cell are added, as a second vibration that a point charge displaces, to the relaxation energies, Huang–Rhys factors, light, barriers and cross-sections. Cross-sections follow Alkauskas, Yan and Van de Walle (Phys. Rev. B 90, 075202), on each method's anharmonic curves. All take HSE06's electron–phonon coupling with the bands within 26 meV of the edge, uncorrected for the cell's charge, and a point charge's Sommerfeld factor at HSE06's harmonic mean mass. That analysis is by our own code. There is no spin–orbit coupling, dispersion term, vibrational entropy or narrowing of the gap by vibrations.", "lab_check": {"result": "This kind missed most of the marks that were set before it was compared with measurements. Only its levels passed. The figures are HSE06's, mostly for Si, Ge and GaN, and no gate oxide or silicon nitride was checked.", "levels": "Passed in HSE06 and DD-r²SCAN, and missed in the other two. 55 of 57 were found, and missed by 0.13 eV on average (10% of the gap), and by up to 0.67. DD-r²SCAN's missed by 0.13, HISS's by 0.18 and r²SCAN's by 0.28. Differences within a host missed by 0.14 eV, which is 90% of their mean size, though those over 0.2 eV had the right sign in 93% of pairs. The only three in oxides (Ga₂O₃ and ZnO) were all about 0.4 eV too shallow (34 to 71% of their depth). HSE06's gaps of GaN and AlN are 8% too narrow, and the other hybrids' 5 to 16% too wide. Oxides' gaps may be further off.", "relaxation_energies": "Missed. 20 were too large by 0.17 eV on average (53% of the measured mean), as an offset and not a factor, and the other hybrids' were larger still. In GaN about 0.07 eV of that comes from how the measured ones are defined. Changes within a host were good to 28%, and those over 0.1 eV had the right sign in 96% of pairs. Ten phonon energies were 37% too low, largely as they leave out the ions beyond the cell.", "light": "Missed. All 16 energies were too low, by 0.45 eV on average (17%; DD-r²SCAN's missed by 12% and HISS's by 11%) and by up to 1.3 in ZnO, though changes over 0.2 eV within a host all had the right sign. Ten widths in GaN were within 11% on average, but their order was unreliable.", "cross_sections": "Missed badly. 30 of 44 got a value. The 16 that release under three times their relaxation energy were off by a median factor of 10, and by up to 10⁵. The other 14 were off by a median factor of about 6,000, and by up to 10¹⁰ or more, nearly all too low, as were all 7 at attractive centres.", "barriers": "Missed. The cross-sections' own had a value for only 11, which missed by 0.02 eV on average, or as much as their size. Of the 16 classical barriers on the curves, 8 were under 0.1 eV, and the rest were 0.12 to 2.3 eV. So a high barrier or a small cross-section here doesn't show that the real capture is slow."}, "known_error": "A random sample, of 69 levels of 25 defects, was repeated in HSE06 in a cell about twice as large, at one k-point. In gaps over 2 eV the levels moved by 0.3% of the gap on average, the relaxation energies by 1.5% of their mean and the barriers by 5% of theirs. In narrower gaps those were 1.3%, 7% and 27%, the last mostly in a few cases. Cross-sections typically moved under twofold, but at worst by over 10⁵ (in Ge). By the later, fuller set of those repeats, about one in nine distances between the minima, and one in seven Huang–Rhys factors, moved by 10% or more. Searching 26 crossings in all coordinates changed their barriers by about 20% of their mean, and lowered 5 by over 0.1 eV. In a small cell, VASP's HSE06 repeated 172 sums of the two relaxation energies to 0.3% of their mean in the wider gaps, and to 0.5% in the narrower. In one more it ended in another electronic state, and was 55% higher. A barrier that rests on an extended curve is rough. Searching 61 defects again, with three times the random moves, found a lower state at 7 of their 183 stable charges (4%).", "definitions": "Q is the mass-weighted distance along the straight line from the higher charge's minimum (x = 0) to the lower's (x = 1). A charge's relaxation energy is its energy at the other's structure above its own minimum. Its phonon energy is from the cell's curvature along Q about that minimum, and its Huang–Rhys factor counts the phonons in its relaxation. A barrier on the curves is the least classical energy at which the two states meet, with the carrier at its band's edge. Tunnelling or a crossing off the line can make a real activation energy far lower, and a repulsive centre's field adds to it. Marcus's is (released − λ)²/4λ, for the mean relaxation energy λ, where the two are within twofold. A capture is inverted if it releases more than the final charge's relaxation energy. Light's energies are vertical ones, between the level and that band's edge. They're given where they lie in the gap and both charges keep the carrier on the defect, and don't show that it glows. A width is at half height, for a Gaussian. It takes one vibration along the line for all those in the cell, and so is narrower than they would give wherever soft and stiff ones both take part. A cross-section is for direct capture by many phonons alone, into one final structure, and is the coefficient over √(3kT/m), with the density-of-states mass. It leaves out capture through excited or hydrogen-like states, other vibrations, Auger capture and light, so a real one can be far larger. The carrier is taken to be in its band, though many oxides trap holes by themselves. A host's atom between the sites, with an empty site beside it, has sometimes just swung aside by about 1 Å, with its bonds whole. A small v is a vacancy.", "notes_with_values_in_HSE06_unless_they_name_another_method": ["Some of these results are doubtful; see the notes after them."], "band_gap_eV": {"HSE06": 8.11, "DD-r²SCAN": 10.15, "HISS": 9.45, "r²SCAN": 7.15}, "level_above_valence_band_eV": {"HSE06": 0.5, "DD-r²SCAN": 1.56, "HISS": 1.01, "r²SCAN": -0.13}, "distance_between_the_minima_u½Å": {"HSE06": 1.59, "DD-r²SCAN": 1.69, "HISS": 1.69, "r²SCAN": 1.13}, "longest_move_of_an_atom_Å": {"HSE06": 0.16, "DD-r²SCAN": 0.19, "HISS": 0.19, "r²SCAN": 0.1}, "part_of_each_relaxation_energy_from_ions_beyond_the_cell_eV": 0.39, "states": [{"charge": 2, "net_spin_μB": 2, "structure_in_HSE06": "One Mg lies between the sites, with 6 O at 1.89 to 2.18 Å and 1 H at 2.40 Å. One H lies between the sites, with 1 O at 0.99 Å. A 6-fold site of Al is empty, 1.45 Å from the Mg and 1.41 Å from the H. Those two atoms are 2.40 Å apart.", "relaxation_is_a_rough_one_from_an_extended_curve_in": "HSE06 and r²SCAN", "relaxation_energy_eV": {"HSE06": 1.24, "DD-r²SCAN": 1.58, "HISS": 1.57, "r²SCAN": 0.71}, "phonon_energy_meV": {"HSE06": 56, "DD-r²SCAN": 60, "HISS": 60, "r²SCAN": 49}, "Huang_Rhys_factor": {"HSE06": 19.0, "DD-r²SCAN": 23.0, "HISS": 23.0, "r²SCAN": 10.0}}, {"charge": 1, "net_spin_μB": 1, "structure_in_HSE06": "One Mg lies between the sites, with 6 O at 1.88 to 2.21 Å and 1 H at 2.39 Å. One H lies between the sites, with 1 O at 0.98 Å. A 6-fold site of Al is empty, 1.42 Å from the Mg and 1.41 Å from the H. Those two atoms are 2.39 Å apart.", "relaxation_energy_eV": {"HSE06": 1.26, "DD-r²SCAN": 1.68, "HISS": 1.69, "r²SCAN": 0.82}, "phonon_energy_meV": {"HSE06": 61, "DD-r²SCAN": 64, "HISS": 64, "r²SCAN": 52}, "Huang_Rhys_factor": {"HSE06": 18.0, "DD-r²SCAN": 24.0, "HISS": 24.0, "r²SCAN": 12.0}}], "electron_capture": {"reaction": "Mg_Al–H_i(+2) + e⁻ → Mg_Al–H_i(+1)", "centre": "attractive", "energy_released_eV": {"HSE06": 7.61, "DD-r²SCAN": 8.59, "HISS": 8.44, "r²SCAN": 7.28}, "barrier_rests_on_an_extended_curve_in": "HSE06, DD-r²SCAN, HISS and r²SCAN", "barrier_on_the_curves_eV": {"HSE06": "over 2.5", "DD-r²SCAN": "over 2.5", "HISS": "over 2.5", "r²SCAN": "over 2.5"}, "Marcus's_barrier_eV": {"HSE06": "over 2.5", "DD-r²SCAN": "over 2.5", "HISS": "over 2.5", "r²SCAN": "over 2.5"}, "emitted_light_eV": {"HSE06": 6.36, "DD-r²SCAN": 6.9, "HISS": 6.75, "r²SCAN": 6.46}, "its_width_at_0_K_eV": {"HSE06": 0.6, "DD-r²SCAN": 0.79, "HISS": 0.8, "r²SCAN": 0.61}, "doubts_on_the_cross_section": "In HSE06 the capture releases over three times its relaxation energy, where one vibration gives far too little, and other routes usually take over. An attractive centre often captures much faster through its hydrogen-like states.", "direct_multiphonon_cross_section_at_300_K_cm²": {"HSE06": "under 1e-24", "DD-r²SCAN": "under 1e-24", "HISS": "under 1e-24", "r²SCAN": "under 1e-24"}, "in_HSE06": {"coupling_eV_per_u½Å": 0.0075, "coupling_taken_at": "Mg_Al–H_i(+2)", "Sommerfeld_factor_at_300_K": 20.0}}, "hole_capture": {"reaction": "Mg_Al–H_i(+1) + h⁺ → Mg_Al–H_i(+2)", "centre": "repulsive", "energy_released_eV": {"HSE06": 0.5, "DD-r²SCAN": 1.56, "HISS": 1.01, "r²SCAN": -0.13}, "barrier_on_the_curves_eV": {"DD-r²SCAN": 0.0, "HISS": 0.06}, "Marcus's_barrier_eV": {"HSE06": 0.11, "DD-r²SCAN": 0.0, "HISS": 0.06, "r²SCAN": 0.26}, "absorbed_light_that_frees_the_carrier_eV": {"HSE06": 1.76, "DD-r²SCAN": 3.24, "HISS": 2.7, "r²SCAN": 0.69}, "direct_multiphonon_cross_section_at_300_K_cm²": {"HSE06": 3.2e-19, "DD-r²SCAN": 1.7e-17, "HISS": 3.2e-18, "r²SCAN": 6.1e-22}, "its_range_among_the_hybrids_in_decades": 1.7, "in_HSE06": {"coupling_eV_per_u½Å": 0.045, "coupling_taken_at": "Mg_Al–H_i(+2)", "Sommerfeld_factor_at_300_K": 0.0013, "coefficient_at_300_K_cm³_per_s": 2.6e-12, "cross_section_cm²": {"150 K": 2.6e-20, "450 K": 1.4e-18}, "its_activation_energy_near_300_K_eV": 0.1}}, "agreement_between_methods": {"the_level_lies": {"in the gap's lower half": "HSE06, DD-r²SCAN and HISS", "outside the gap": "r²SCAN"}, "the_lower_barrier_on_the_curves_is": {"the hole's": "HSE06, DD-r²SCAN, HISS and r²SCAN"}, "the_electron's_capture_is": {"inverted": "HSE06, DD-r²SCAN, HISS and r²SCAN"}, "the_hole's_capture_is": {"not inverted": "HSE06, DD-r²SCAN, HISS and r²SCAN"}, "range_of_λ_among_the_hybrids_as_percent_of_its_mean": 25}, "atoms_in_HSE06": {"orbital_that_takes_the_carrier": "By Löwdin's projections at x = 0.5 and one k-point, which can make like atoms differ, it has 59% on O9 (mostly p), 14% on O11 (mostly p) and 6% on O7 (mostly p), and 5% on the half of the atoms that is furthest from the defect.", "bonds_and_near_distances_that_change_most_Å_from_+2_to_+1": ["Al3–O9 2.001 → 1.853", "Al4–O10 1.922 → 2.068", "Al4–O9 1.934 → 1.807", "O13–Al5 1.868 → 1.965", "O11–Al6 2.027 → 1.944", "O9–Al5 1.879 → 1.802"], "columns": "atom | place at x = 0, in Å from the defect's middle | move to x = 1, in Å | moments at x = 0 and 1, in μB | Bader charges likewise", "nearest_atoms": ["Mg1 | -0.03 -0.45 -1.15 | -0.01 -0.01 0.03 | 0.00 0.00 | 1.73 1.73", "H1 | 0.07 0.87 0.85 | 0.02 -0.01 0.01 | 0.00 0.00 | 0.63 0.62", "O1 | 0.66 0.88 1.65 | 0.03 0.03 -0.01 | 0.01 0.01 | -1.53 -1.53", "O2 | -0.97 1.07 -0.47 | 0.01 0.02 -0.03 | 0.01 0.00 | -1.69 -1.70", "O3 | -0.85 -2.03 -0.52 | 0.01 -0.03 -0.04 | 0.03 0.01 | -1.70 -1.71", "O4 | 1.76 -0.33 -0.54 | 0.00 0.00 0.00 | 0.01 0.01 | -1.71 -1.71", "O5 | 0.82 -1.74 -2.64 | 0.01 0.00 -0.01 | 0.00 0.00 | -1.73 -1.73", "O6 | -1.60 -0.51 -2.62 | 0.00 0.00 0.00 | 0.00 0.00 | -1.73 -1.73", "O7 | 0.69 -1.80 1.79 | 0.03 -0.03 -0.01 | 0.75 0.73 | -1.04 -1.05", "O8 | 0.67 0.98 -2.64 | 0.00 0.00 -0.01 | 0.00 0.00 | -1.73 -1.73", "O9 | -1.64 -0.38 1.81 | 0.11 -0.03 -0.07 | 0.71 0.01 | -1.07 -1.69", "Al1 | -0.06 2.42 2.54 | 0.00 0.00 0.00 | 0.00 0.00 | 2.59 2.59", "Al2 | 2.39 0.93 0.74 | 0.00 0.01 0.00 | 0.00 0.00 | 2.59 2.59", "Al3 | -0.04 -0.41 3.02 | -0.07 0.00 -0.08 | 0.02 0.01 | 2.59 2.59", "Al4 | -2.45 1.01 0.75 | 0.09 -0.11 0.08 | 0.01 0.00 | 2.59 2.59", "Al5 | -2.48 -1.91 2.51 | 0.06 0.11 -0.04 | 0.01 0.00 | 2.59 2.59", "O10 | -3.17 2.24 -0.54 | 0.00 -0.01 0.01 | 0.00 0.00 | -1.73 -1.72", "O11 | -3.12 -0.52 3.75 | -0.05 -0.02 0.08 | 0.15 0.00 | -1.61 -1.72", "O12 | 1.60 -3.04 3.75 | 0.00 0.00 0.00 | 0.11 0.12 | -1.64 -1.64", "O13 | -3.14 -3.08 3.80 | -0.01 0.02 -0.01 | 0.00 0.00 | -1.73 -1.72", "Al6 | -2.40 -1.81 5.14 | -0.03 0.01 -0.03 | 0.00 0.00 | 2.59 2.59"]}, "curves_in_HSE06": {"columns": "x | Q in u½Å | the cell's energy in eV above its own minimum, of Mg_Al–H_i(+2) | of Mg_Al–H_i(+1). Brackets mark a point that the curve leaves out, as one charge's electrons are changing their state there or before it, and a dash one that wasn't obtained.", "points": ["-1.60 | -2.55 | 2.609 | –", "-1.18 | -1.88 | 1.406 | –", "-0.78 | -1.25 | 0.606 | (2.024)", "-0.39 | -0.62 | 0.147 | 1.354", "0.00 | 0.00 | 0.000 | 0.861", "0.25 | 0.40 | 0.058 | 0.554", "0.50 | 0.80 | 0.227 | 0.269", "0.75 | 1.19 | 0.488 | 0.070", "1.00 | 1.59 | (0.779) | 0.000", "1.36 | 2.16 | (1.064) | 0.149", "1.71 | 2.72 | – | 0.609", "2.07 | 3.29 | – | 1.409", "2.44 | 3.88 | – | 2.611"]}, "host_crystal": {"primitive_cell_Å": ["-4.7596 0.0000 0.0000", "2.3798 -4.1219 0.0000", "-2.3798 1.3740 4.3321"], "supercell_matrix": [[-2, -3, -1], [0, 2, -1], [3, 0, -1]], "nearest_image_Å": 12.7, "means_over_directions_in_r²SCAN": {"optical_permittivity": 3.1, "static_permittivity": 10.1, "mean_longitudinal_optical_phonon_meV": 108}, "masses_of_one_band_and_valley_in_HSE06": {"electron": {"density_of_states": 0.38, "harmonic_mean": 0.38}, "hole": {"density_of_states": 2.1, "harmonic_mean": 0.9}}}, "notes_on_the_results": {"notes_with_values_in_HSE06_unless_they_name_another_method": ["In Mg_Al–H_i(+2), Mg has left its site.", "In Mg_Al–H_i(+1), Mg has left its site.", "Mg_Al–H_i(+1) is never the lowest charge (a negative U), by at least 0.07 eV: +2 and 0 are equal at 0.42 eV from the valence band's edge.", "In HSE06 the carrier moves to other atoms on the way to the conduction band, and the curves follow it. Its first orbital might give a lower barrier.", "In r²SCAN the level lies outside the gap, so one of the two charges would give up its carrier to a band."]}, "run_times": ["HSE06 relaxation and search for lower electronic states in our DFT code, 3 runs (191 atoms): 32 to 35 s each on one H100.", "HSE06 in our DFT code: both charges' relaxations, the points of both curves, and the searches for lower electronic states (191 atoms): 185 s on one H100.", "HSE06 relaxation of the perfect supercell, and band edges in the primitive cell, in our DFT code (190 atoms): 22 s on one H200.", "HSE06 electron–phonon couplings with the band edges in our DFT code (191 atoms): 145 s on one H100.", "DD-r²SCAN in our DFT code: both charges' relaxations, the points of both curves, and the searches for lower electronic states (191 atoms): 306 s on one H100.", "DD-r²SCAN relaxation of the perfect supercell, and band edges in the primitive cell, in our DFT code (190 atoms): 14 s on one H200.", "HISS in our DFT code: both charges' relaxations, the points of both curves, and the searches for lower electronic states (191 atoms): 252 s on one H100.", "HISS relaxation of the perfect supercell, and band edges in the primitive cell, in our DFT code (190 atoms): 28 s on one H200.", "r²SCAN in our DFT code: both charges' relaxations, the points of both curves, and the searches for lower electronic states (191 atoms): 1,148 s on 32 vCPUs (AMD EPYC 9755).", "r²SCAN relaxation of the perfect supercell, and band edges in the primitive cell, in our DFT code (190 atoms): 12 s on 32 vCPUs (AMD EPYC)."]}